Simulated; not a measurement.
{"formula": "C14H8N4S6", "space_group": "P-1", "property": "electric field gradients and quadrupole couplings", "method": {"name": "r²SCAN+rVV10", "program": "dft", "known_error": "In our tests on 74 crystals, 83 quadrupole couplings of various elements lay typically 10% from the measured ones, and within 25% four times in five, though small ones can be far off."}, "notes": ["The gradients are for atoms at rest. Vzz is the tensor's principal value of largest size. A coupling is the size of eQVzz/h, for the isotope's tabulated quadrupole moment Q (Stone, IAEA, INDC(NDS)-0833, 2021). A site's number counts its element's sites in the structure's order.", "Our tests had no ²H, and no ¹⁴N in a molecule. Where water or a CH₃, NH₃ or NH₄ group turns, a measured coupling is an average, and can be far smaller."], "caution": "Some of these results are doubtful; see the notes after them.", "values": {"sites": {"C1": {"Vzz_1e21_V_per_m2": 3.1, "asymmetry": 0.5}, "C2": {"Vzz_1e21_V_per_m2": -2.92, "asymmetry": 0.07}, "C3": {"Vzz_1e21_V_per_m2": 0.99, "asymmetry": 0.48}, "C4": {"Vzz_1e21_V_per_m2": 2.13, "asymmetry": 0.1}, "C5": {"Vzz_1e21_V_per_m2": -1.68, "asymmetry": 0.54}, "C6": {"Vzz_1e21_V_per_m2": 2.73, "asymmetry": 0.66}, "C7": {"Vzz_1e21_V_per_m2": -3.85, "asymmetry": 0.02}, "C8": {"Vzz_1e21_V_per_m2": 0.97, "asymmetry": 0.44}, "C9": {"Vzz_1e21_V_per_m2": 1.94, "asymmetry": 0.62}, "C10": {"Vzz_1e21_V_per_m2": 2.07, "asymmetry": 0.65}, "C11": {"Vzz_1e21_V_per_m2": 2.21, "asymmetry": 0.53}, "C12": {"Vzz_1e21_V_per_m2": -4.03, "asymmetry": 0.02}, "C13": {"Vzz_1e21_V_per_m2": -2.97, "asymmetry": 0.08}, "C14": {"Vzz_1e21_V_per_m2": 2.64, "asymmetry": 0.56}, "H1": {"Vzz_1e21_V_per_m2": 2.65, "asymmetry": 0.01, "isotope": "2H", "quadrupole_coupling_size_MHz": 0.183, "highest_NQR_line_MHz": 0.138}, "H2": {"Vzz_1e21_V_per_m2": 2.72, "asymmetry": 0.04, "isotope": "2H", "quadrupole_coupling_size_MHz": 0.188, "highest_NQR_line_MHz": 0.143}, "H3": {"Vzz_1e21_V_per_m2": 2.67, "asymmetry": 0.03, "isotope": "2H", "quadrupole_coupling_size_MHz": 0.185, "highest_NQR_line_MHz": 0.14}, "H4": {"Vzz_1e21_V_per_m2": 2.66, "asymmetry": 0.04, "isotope": "2H", "quadrupole_coupling_size_MHz": 0.184, "highest_NQR_line_MHz": 0.14}, "H5": {"Vzz_1e21_V_per_m2": 2.62, "asymmetry": 0.05, "isotope": "2H", "quadrupole_coupling_size_MHz": 0.181, "highest_NQR_line_MHz": 0.138}, "H6": {"Vzz_1e21_V_per_m2": 2.67, "asymmetry": 0.05, "isotope": "2H", "quadrupole_coupling_size_MHz": 0.185, "highest_NQR_line_MHz": 0.141}, "H7": {"Vzz_1e21_V_per_m2": 2.72, "asymmetry": 0.03, "isotope": "2H", "quadrupole_coupling_size_MHz": 0.188, "highest_NQR_line_MHz": 0.142}, "H8": {"Vzz_1e21_V_per_m2": 2.72, "asymmetry": 0.03, "isotope": "2H", "quadrupole_coupling_size_MHz": 0.188, "highest_NQR_line_MHz": 0.143}, "N1": {"Vzz_1e21_V_per_m2": -8.46, "asymmetry": 0.17, "Vzz_axis": "towards a neighbouring C", "isotope": "14N", "quadrupole_coupling_size_MHz": 4.18, "highest_NQR_line_MHz": 3.31}, "N2": {"Vzz_1e21_V_per_m2": -8.04, "asymmetry": 0.05, "Vzz_axis": "towards a neighbouring C", "isotope": "14N", "quadrupole_coupling_size_MHz": 3.98, "highest_NQR_line_MHz": 3.03}, "N3": {"Vzz_1e21_V_per_m2": -7.82, "asymmetry": 0.09, "Vzz_axis": "towards a neighbouring C", "isotope": "14N", "quadrupole_coupling_size_MHz": 3.86, "highest_NQR_line_MHz": 2.98}, "N4": {"Vzz_1e21_V_per_m2": -8.44, "asymmetry": 0.19, "Vzz_axis": "towards a neighbouring C", "isotope": "14N", "quadrupole_coupling_size_MHz": 4.17, "highest_NQR_line_MHz": 3.33}, "S1": {"Vzz_1e21_V_per_m2": -21.5, "asymmetry": 0.92, "isotope": "33S", "quadrupole_coupling_size_MHz": 36.1, "highest_NQR_line_MHz": 20.5}, "S2": {"Vzz_1e21_V_per_m2": -24.7, "asymmetry": 0.77, "isotope": "33S", "quadrupole_coupling_size_MHz": 41.4, "highest_NQR_line_MHz": 22.7}, "S3": {"Vzz_1e21_V_per_m2": -22.1, "asymmetry": 0.87, "isotope": "33S", "quadrupole_coupling_size_MHz": 37.0, "highest_NQR_line_MHz": 20.7}, "S4": {"Vzz_1e21_V_per_m2": -22.1, "asymmetry": 0.87, "isotope": "33S", "quadrupole_coupling_size_MHz": 37.1, "highest_NQR_line_MHz": 20.7}, "S5": {"Vzz_1e21_V_per_m2": -21.8, "asymmetry": 0.9, "isotope": "33S", "quadrupole_coupling_size_MHz": 36.5, "highest_NQR_line_MHz": 20.6}, "S6": {"Vzz_1e21_V_per_m2": -26.1, "asymmetry": 0.68, "isotope": "33S", "quadrupole_coupling_size_MHz": 43.9, "highest_NQR_line_MHz": 23.5}}}, "structure": {"cell": {"a": 7.166, "b": 8.2, "c": 15.253, "alpha": 82.57, "beta": 77.01, "gamma": 73.09}, "sites": [["C", "2i", 0.0134, 0.2493, 0.0071], ["C", "2i", 0.0167, 0.9378, 0.2124], ["C", "2i", 0.0453, 0.8544, 0.1334], ["C", "2i", 0.0955, 0.2708, 0.0749], ["C", "2i", 0.1577, 0.3708, 0.2179], ["C", "2i", 0.1383, 0.4286, 0.6597], ["C", "2i", 0.1775, 0.6402, 0.5307], ["C", "2i", 0.2224, 0.7446, 0.0976], ["C", "2i", 0.2472, 0.561, 0.6124], ["C", "2i", 0.3179, 0.0568, 0.3905], ["C", "2i", 0.3293, 0.2533, 0.1856], ["C", "2i", 0.3698, 0.1586, 0.4473], ["C", "2i", 0.3888, 0.701, 0.1388], ["C", "2i", 0.4854, 0.0048, 0.309], ["H", "2i", 0.1555, 0.331, 0.6141], ["H", "2i", 0.1794, 0.1285, 0.3693], ["H", "2i", 0.2017, 0.3669, 0.7184], ["H", "2i", 0.2296, 0.6617, 0.6566], ["H", "2i", 0.2904, 0.9419, 0.43], ["H", "2i", 0.4066, 0.4981, 0.5946], ["H", "2i", 0.3748, 0.0602, 0.6691], ["H", "2i", 0.4498, 0.9192, 0.2702], ["N", "2i", 0.0099, 0.9914, 0.723], ["N", "2i", 0.1167, 0.7036, 0.467], ["N", "2i", 0.4203, 0.2372, 0.4905], ["N", "2i", 0.4767, 0.3363, 0.8254], ["S", "2i", 0.0358, 0.5889, 0.8411], ["S", "2i", 0.1296, 0.491, 0.3084], ["S", "2i", 0.1518, 0.1121, 0.9214], ["S", "2i", 0.2365, 0.6503, 0], ["S", "2i", 0.3406, 0.1652, 0.0845], ["S", "2i", 0.4604, 0.8142, 0.7658]], "relaxed_in": "r²SCAN+rVV10", "starting_structure": "a measured one from the Crystallography Open Database"}, "ground_state": {"method": "r²SCAN+rVV10", "program": "dft", "energy_above_hull_meV_per_atom": 364, "magnetic_order": "none"}, "notes_on_the_results": {"notes": ["By Löwdin's projections, N1's p orbital along the axis of Vzz holds 1.49 electrons, and the two across it 1.08 each on average; N2's p orbital along the axis of Vzz holds 1.50 electrons, and the two across it 1.12 each on average; N4's p orbital along the axis of Vzz holds 1.49 electrons, and the two across it 1.08 each on average. These counts move charge from anions to cations, so they compare only between sites with like neighbours, and to about 0.03 electron. In our tests such counts followed large changes of a gradient, but not always those of about 10%.", "Where the asymmetry is near 1, Vzz's sign and axis say little.", "The remaining notes are on the crystal's structure and ground state.", "Its volume ends 6% smaller than in the measured structure from which it began. The calculation leaves out thermal and zero-point expansion.", "In our tests on crystals of molecules, so narrow a gap in r²SCAN+rVV10 was typically 25 to 40% narrower than HSE06's, which may itself be too narrow."]}, "run_times": {"this_property": ["r²SCAN+rVV10 single point with electric field gradients (64 atoms, 60 k-points): 32 s on 16 vCPUs (AMD EPYC).", "r²SCAN+rVV10 single point (64 atoms, 60 k-points): 87 s on 16 vCPUs (Intel Xeon).", "Together these used 32 vCPU-minutes."]}}